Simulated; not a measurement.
{"series": "SiCl2* → SiCl* + Cl* on Ru(0001)", "what_changes": "the layer that covers the face", "about": "These values are gathered from the members' own records, and the series may have further members that aren't given here. A pair of members is compared in the methods that have both. The methods disagree on it if two put it in opposite orders, each by more than any stated margin, and it's otherwise too close to tell if one is within that margin. Signs are counted likewise. A percentage is null where the mean size is within the margin. Agreement between methods doesn't show that they're right.", "quantities": [{"quantity": "the top above the free molecule, in eV", "methods_and_checks": ["Plane-wave PAW DFT. rev-vdW-DF2 made the structures and vibrations, from starts that learned potentials proposed, and r²SCAN+rVV10, optB88-vdW and RPBE are single points on those structures. optB88-vdW is close kin to rev-vdW-DF2, so their agreement shows little. RPBE has no dispersion, so it binds large fragments too weakly, to the slab and to each other. A star marks what is adsorbed. Energies are electronic, with no zero-point energy unless they say so. PET-MAD ran with D3 dispersion. A covered cell keeps its whole layer, and no barrier to getting through that is counted. Against 15 barriers of small molecules on Ru, Rh, Ir and NiAl, derived from measurements (three are those of functionals that match molecular beams, one of them RPBE), the mean absolute error was 0.41 eV (46% of the mean size) in rev-vdW-DF2, 0.50 (55%) in r²SCAN+rVV10, 0.35 (39%) in optB88-vdW and 0.16 (18%) in RPBE. On average rev-vdW-DF2 put the 7 from the gas 0.56 eV (77%) too low, the 5 splittings on the surface 0.29 eV (31%) too low and the 3 recombinations 0.28 eV (22%) too high. In rev-vdW-DF2, 29 differences between them of over 0.2 eV (0.87 on average) were 58% off, and 86% had the right sign. So rev-vdW-DF2 missed our pass mark (0.2 eV and 25%, with differences under 50% off and 85% right in sign). RPBE met it. Trends between faces are barely tested. No measured case had a halogen, a precursor or a large ligand, or was on Mo or a silicide. That check is of clean faces. Among spectators only two values were checked, water's binding among O on Ru and CO's barrier to burning among O on Rh (with 0.44 of a layer, against the measured 0.5), and the mean absolute error was 0.18 eV (20% of the mean size) in rev-vdW-DF2, 0.33 (37%) in r²SCAN+rVV10, 0.18 (21%) in optB88-vdW and 0.27 (30%) in RPBE. These are too few for a pass."], "members": [{"member": "none", "rev-vdW-DF2": -3.27, "r²SCAN+rVV10": -3.82, "optB88-vdW": -3.16, "RPBE": -2.37}, {"member": "Si*, 16 in the cell, or 15.7 a nm²", "note": "Its own record lists doubts.", "rev-vdW-DF2": -1.86, "r²SCAN+rVV10": -2.54, "optB88-vdW": -1.75, "RPBE": -1.07}], "agreement": {"margin": 0.05, "all methods but RPBE": {"on_each_member's_sign": {"agree": 2, "disagree": 0}, "on_each_pair's_order": {"agree": 1, "disagree": 0}}, "all methods": {"on_each_member's_sign": {"agree": 2, "disagree": 0}, "on_each_pair's_order": {"agree": 1, "disagree": 0}}, "r²SCAN+rVV10 against rev-vdW-DF2": {"on_each_member's_sign": {"agree": 2, "disagree": 0}, "on_each_pair's_order": {"agree": 1, "disagree": 0}, "mean_difference": -0.615, "mean_absolute_difference_as_percent_of_the_mean_size": 24.0, "mean_absolute_difference_in_changes_between_members_as_percent_of_their_mean_size": 9.2}, "optB88-vdW against rev-vdW-DF2": {"on_each_member's_sign": {"agree": 2, "disagree": 0}, "on_each_pair's_order": {"agree": 1, "disagree": 0}, "mean_difference": 0.11, "mean_absolute_difference_as_percent_of_the_mean_size": 4.3, "mean_absolute_difference_in_changes_between_members_as_percent_of_their_mean_size": 0.0}, "RPBE against rev-vdW-DF2": {"on_each_member's_sign": {"agree": 2, "disagree": 0}, "on_each_pair's_order": {"agree": 1, "disagree": 0}, "mean_difference": 0.845, "mean_absolute_difference_as_percent_of_the_mean_size": 32.9, "mean_absolute_difference_in_changes_between_members_as_percent_of_their_mean_size": 7.8}}}]}